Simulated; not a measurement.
{"formula": "LaBi2O4At", "space_group": "P4/mmm", "property": "refractive index and optical absorption", "method": {"name": "r²SCAN by independent particles, moved to HSE06's gap, without excitons, local fields, phonons or spin–orbit coupling", "program": "dft", "known_error": "In our test on PbTe, whose gap spin–orbit coupling nearly closes, this method falsely made it a solar cell of 28% efficiency."}, "notes": ["The onsets share the error of HSE06's gap. In our tests on 56 compounds of Tl, Pb or Bi, HSE06 without spin–orbit coupling missed the measured gap by 0.5 eV on average, and was usually too wide.", "The remaining notes are on the crystal's structure and ground state.", "Nearly all the compounds of At from which the hull is built are copies of like elements' compounds, so a missing competing phase is likelier than usual.", "Spin–orbit coupling, left out unless a result names it, is strong in At. In our r²SCAN tests it raised four astatides' formation energies by 0.2 eV per At atom, lowered KAtF₄'s by as much, and narrowed the astatides' gaps by up to 0.9 eV.", "The ground state's two gaps alone don't show whether spin–orbit coupling has inverted the bands.", "With spin–orbit coupling a gap in r²SCAN is usually too narrow, unless the bands are inverted, so it needn't be nearer the real one than the gap without."], "caution": "Some of these results are doubtful; see the notes after them.", "values": {"refractive_index_at_long_wavelengths": 2.57, "electronic_permittivity": 6.62, "refractive_index_at_589_nm": 2.76, "refractive_index_at_589_nm_by_polarisation": {"across c": 2.85, "along c": 2.61}, "birefringence_at_long_wavelengths": 0.211, "birefringence_at_589_nm": 0.234, "abbe_number": null, "onset_of_direct_absorption_at_1_per_μm_eV": 1.7, "onset_above_band_gap_eV": 0.56, "onset_of_direct_absorption_at_10_per_μm_eV": 3.14, "direct_absorption_at_589_nm_per_μm": 6.1, "efficiency_of_an_ideal_solar_cell_0.5_μm_thick_by_direct_absorption_percent": 16.8}, "structure": {"cell": {"a": 4.023, "c": 9.943}, "sites": [["La", "1a", 0, 0, 0], ["Bi", "2h", 0.5, 0.5, 0.2558], ["O", "4i", 0, 0.5, 0.1511], ["At", "1b", 0, 0, 0.5]], "relaxed_in": "r²SCAN", "starting_structure": "a guess, made by putting other elements into another crystal's structure, with its cell estimated from like compounds, by learned potentials and a fit to DFT's volumes"}, "ground_state": {"method": "r²SCAN", "program": "dft", "energy_above_hull_meV_per_atom": 0, "magnetic_order": "none"}, "notes_on_the_results": {"notes": ["Spin–orbit coupling takes much of HSE06's least direct gap, so this spectrum, which lacks it, may be far from the real one.", "Every transition is moved up by 0.34 eV, which makes the least direct gap 1.68 eV, as in HSE06. The band gap in HSE06 is 1.14 eV, and without phonons nothing is absorbed between the two.", "The transition across r²SCAN's least direct gap, at Γ, is allowed: its Kane energy 2|p|²/m is 5.05 eV, as a mean over polarisations (7.6 across c and 0.00 along c). That is summed over the 2 transitions within about 0.03 eV of the lowest.", "Some polarisation reaches 1 per μm at 1.69 eV, and at 2.72 eV all of them do, a spread of 1.03 eV. By axis, it is first reached at 1.69 eV across c and 2.72 eV along c.", "Up to 9 eV, the mean ε₂, smoothed by 0.1 eV, has peaks of 1.5 at 2.1 eV, 7.1 at 4.2 eV and 12 at 5.7 eV.", "Light of 589 nm lies above the direct gap, so the index there is the real part of a complex one, which we haven't tested and which can change fast with the wavelength. The mean index doesn't rise from 656 nm to 486, where it is 2.85 and 2.76, so it has no Abbe number.", "Sunlight (AM1.5G) offers 43.0 mA/cm² above the band gap of 1.14 eV, of which a film 500 nm thick on a mirror, with no reflection at its front, absorbs 22.1 by direct transitions. With only the radiative loss of a perfect absorber with that gap, a film's efficiency would be 16.8%. With so indirect a gap a real film also absorbs with a phonon's help, as silicon does, and could be far more efficient.", "If p, d or f levels of Bi and At form a band edge, spin–orbit coupling mixes them, which can shrink the spread between polarisations. r²SCAN misplaces the f levels of La, so the transitions from or to them are unreliable.", "Spin–orbit coupling, which is left out, narrows the least direct gap by 1.17 eV, and may move the onsets by as much. The absorption at 589 nm could then be much stronger. A solar cell's efficiency could be far from this one.", "Spin–orbit coupling may invert these bands, which would make this spectrum's edge false.", "The remaining notes are on the crystal's structure and ground state.", "At its size, the gap in r²SCAN is typically 20 to 40% too narrow, by our tests, and can be under half the real one."]}, "run_times": {"this_property": ["HSE06 single point with band energies (8 atoms, 147 k-points, bands at 4 k-points): 24 s on 16 vCPUs (Intel Xeon).", "r²SCAN single point with independent-particle optics, 2 runs (8 atoms, 196 k-points): 11 s (1 k-point for the optics, 24 empty bands) and 3.2 min (44 empty bands, k·p interpolation between the k-points) on 4 vCPUs (Intel Xeon).", "Together these used 20 vCPU-minutes."]}}